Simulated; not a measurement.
{"formula": "MnF3", "space_group": "P321", "property": "magnetic ordering temperature, exchange couplings and magnons", "method": {"name": "r²SCAN+U (U = 1.7 eV on Mn) fit to collinear orders' energies, with a classical Monte Carlo", "program": "The DFT code and UppASD 6.0.2", "known_error": "On oxides and fluorides with a U it was mostly too low, and came within a quarter of the measured ordering temperature for 7 of 9 in our first test but only 1 of 11 in a second, where it gave 0.1 to 2 times the measured one, and it was far too high for a ferromagnetic iodide."}, "notes": ["The couplings are from the energies of collinear orders, with the relaxed crystal held. 24 runs were made, in cells of up to 48 atoms. The k-meshes have 32 to 84 points.", "The Curie–Weiss temperature is much rougher than an ordering temperature, and can have the wrong sign where couplings compete.", "A coupling's neighbours are the number of such pairs that an atom of its first site has, on average.", "With the same couplings, quantum spins S would have mean-field and Curie–Weiss temperatures (S + 1)/S times as large as these classical ones.", "With a U the couplings and magnons may still be too strong. Classical spins order too low, which can hide that in the temperature.", "An element's sites are numbered as they come in the structure.", "The remaining notes are on the crystal's structure and ground state.", "In our tests on five chlorides and bromides, the gap in r²SCAN with a U was up to 1.5 eV too narrow. We have tested no fluoride, whose gap may be several eV too narrow.", "r²SCAN+U can choose the wrong magnetic order, or give one to a crystal that really has none."], "caution": "The crystal's structure or ground state is in some doubt; see the notes after the results.", "structure": {"cell": {"a": 8.404, "c": 4.613}, "sites": [["Mn", "3e", 0.3328, 0, 0], ["Mn", "3f", 0.664, 0, 0.5], ["F", "6g", 0.0974, 0.5559, 0.2603], ["F", "6g", 0.1141, 0.8751, 0.2639], ["F", "6g", 0.2034, 0.4324, 0.7735]], "relaxed_in": "r²SCAN+U (U = 1.7 eV on Mn)", "starting_structure": "a calculated one from the Materials Project"}, "values": {"curie_temperature_K": 125, "mean_field_temperature_K": 178, "curie_weiss_temperature_K": 178, "model_keeps_the_order": true, "magnon_bandwidth_meV": 46, "spin_wave_stiffness_meV_Å2": 48, "exchange_stiffness_pJ_per_m": 1.6, "mean_spins_with_what_they_induce_μB": {"Mn1": 4.0, "Mn2": 4.0}, "chief_couplings": [{"pair": "Mn1–Mn2", "distance_Å": 3.61, "neighbours": 2, "J_meV": 6.3}, {"pair": "Mn1–Mn2", "distance_Å": 3.64, "neighbours": 2, "J_meV": 10.7}, {"pair": "Mn1–Mn2", "distance_Å": 3.64, "neighbours": 2, "J_meV": 6.2}, {"pair": "Mn2–Mn2", "distance_Å": 4.89, "neighbours": 2, "J_meV": 0.4}, {"pair": "Mn2–Mn2", "distance_Å": 6.72, "neighbours": 2, "J_meV": -0.8}, {"pair": "Mn1–Mn1", "distance_Å": 6.69, "neighbours": 2, "J_meV": -0.33}, {"pair": "Mn1–Mn1", "distance_Å": 6.69, "neighbours": 4, "J_meV": 0.18}]}, "measured": ["Measured on MnF3 (C2/c): Curie-Weiss temperature 8 K (Curie-Weiss fit above about 50 K, magnetic susceptibility).", "Measured on MnF3 (C2/c): Curie-Weiss temperature 8 K (Curie-Weiss fit 90 to 290 K, magnetic susceptibility)."], "ground_state": {"method": "r²SCAN+U", "program": "dft", "energy_above_hull_meV_per_atom": 19, "magnetic_order": "ferromagnetic"}, "notes_on_the_results": {"notes": ["They are fitted to E = −Σ J e·e over pairs of unit vectors, so a positive J favours parallel spins. There are 16 couplings, out to 6.7 Å, which take in those of longer bonds. Of the couplings, 9 are too small to tell from none, and taken as none. The fit has no separate term for 4 bonds within that reach, the shortest at 6.68 Å, so their couplings are either missing or taken in by others. The fit misses the energies by 0.14 meV per spin, where those energies span 46 meV per spin.", "All of one atom's couplings add up to: Mn1 +46.4, Mn2 +45.5 meV.", "In the model this order is stable against every small turn, so no spiral, canting or other order lies lower.", "The magnons are from linear spin-wave theory without anisotropy. Their stiffness is the geometric mean of three principal values that run from 44 to 58 meV Å².", "The remaining notes are on the crystal's structure and ground state.", "The crystal lies 19 meV per atom above another structure of this formula, a measured one (COD 2310706) in space group C2/c.", "The gap depends on the magnetic order: on the k-points of the final runs in r²SCAN+U, an order with opposed spins at +13.6 meV per Mn has a gap about 0.4 eV wider than the given order's."]}, "run_times": {"this_property": ["r²SCAN+U single point, 2 runs (24 atoms, 84 k-points, spin-polarised): 48 to 52 s each on 4 vCPUs (Intel Xeon).", "r²SCAN+U single point, 22 runs (spin-polarised): from 17 s (24 atoms, 84 k-points) to 89 s (48 atoms, 48 k-points) on 16 vCPUs, summing to 16 min.", "UppASD, classical Heisenberg Monte Carlo temperature scan with the model's ground state and spin waves (6 spins and 33 couplings per cell, supercells of some thousands of spins): 13 s on 16 vCPUs (Intel Xeon).", "Together these used 4.4 vCPU-hours."]}}